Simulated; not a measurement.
{"property": "capture of carriers at a defect's level", "host": "wurtzite AlN", "formula": "AlN", "space_group": "P6_3mc", "defect": "C on a site of Al", "symbol": "C_Al", "level": "(-2/-3)", "method": "Every value is calculated by DFT, and not measured, in our plane-wave PAW DFT code. Each is under its method's name: the screened hybrid HSE06; DD-r²SCAN, which is r²SCAN with a share of 1/ε∞ = 0.236 of unscreened exact exchange; the middle-range hybrid HISS; or plain r²SCAN, whose gap is too narrow. The cell has 160 sites, on r²SCAN's lattice, with one mean-value k-point and smooth cutoffs centred on 480 eV (HSE06 and HISS) and 510 eV (DD-r²SCAN and r²SCAN). Each charge's start came from a search of many sites, shapes and spins in r²SCAN and HSE06. HSE06 relaxed those starts. To find two states that a downhill path joins, one charge's structure is then given the other charge and relaxed. Each method relaxed both states at those spins, and followed each along the line through the minima, with closed shells kept unpolarised. Lower electronic states were searched for at both minima's structures, and not at the other points. The points take a looser SCF tolerance than the default, which moved a test's energy by under 0.2 meV. Where the carrier leaves its orbital on the defect, the difference of the two curves is extended as a straight line. Levels have Kumagai and Oba's correction (Phys. Rev. B 89, 195205), and count from that method's own band edges. The ions beyond the cell are added, as a second vibration that a point charge displaces, to the relaxation energies, Huang–Rhys factors, light, barriers and cross-sections. Cross-sections follow Alkauskas, Yan and Van de Walle (Phys. Rev. B 90, 075202), on each method's anharmonic curves. All take HSE06's electron–phonon coupling with the bands within 26 meV of the edge, uncorrected for the cell's charge, and a point charge's Sommerfeld factor at HSE06's harmonic mean mass. That analysis is by our own code. There is no spin–orbit coupling, dispersion term, vibrational entropy or narrowing of the gap by vibrations.", "lab_check": {"result": "This kind missed most of the marks that were set before it was compared with measurements. Only its levels passed. The figures are HSE06's, mostly for Si, Ge and GaN, and no gate oxide or silicon nitride was checked.", "levels": "Passed in HSE06 and DD-r²SCAN, and missed in the other two. 55 of 57 were found, and missed by 0.13 eV on average (10% of the gap), and by up to 0.67. DD-r²SCAN's missed by 0.13, HISS's by 0.18 and r²SCAN's by 0.28. Differences within a host missed by 0.14 eV, which is 90% of their mean size, though those over 0.2 eV had the right sign in 93% of pairs. The only three in oxides (Ga₂O₃ and ZnO) were all about 0.4 eV too shallow (34 to 71% of their depth). HSE06's gaps of GaN and AlN are 8% too narrow, and the other hybrids' 5 to 16% too wide. Oxides' gaps may be further off.", "relaxation_energies": "Missed. 20 were too large by 0.17 eV on average (53% of the measured mean), as an offset and not a factor, and the other hybrids' were larger still. In GaN about 0.07 eV of that comes from how the measured ones are defined. Changes within a host were good to 28%, and those over 0.1 eV had the right sign in 96% of pairs. Ten phonon energies were 37% too low, largely as they leave out the ions beyond the cell.", "light": "Missed. All 16 energies were too low, by 0.45 eV on average (17%; DD-r²SCAN's missed by 12% and HISS's by 11%) and by up to 1.3 in ZnO, though changes over 0.2 eV within a host all had the right sign. Ten widths in GaN were within 11% on average, but their order was unreliable.", "cross_sections": "Missed badly. 30 of 44 got a value. The 16 that release under three times their relaxation energy were off by a median factor of 10, and by up to 10⁵. The other 14 were off by a median factor of about 6,000, and by up to 10¹⁰ or more, nearly all too low, as were all 7 at attractive centres.", "barriers": "Missed. The cross-sections' own had a value for only 11, which missed by 0.02 eV on average, or as much as their size. Of the 16 classical barriers on the curves, 8 were under 0.1 eV, and the rest were 0.12 to 2.3 eV. So a high barrier or a small cross-section here doesn't show that the real capture is slow."}, "known_error": "A random sample, of 69 levels of 25 defects, was repeated in HSE06 in a cell about twice as large, at one k-point. In gaps over 2 eV the levels moved by 0.3% of the gap on average, the relaxation energies by 1.5% of their mean and the barriers by 5% of theirs. In narrower gaps those were 1.3%, 7% and 27%, the last mostly in a few cases. Cross-sections typically moved under twofold, but at worst by over 10⁵ (in Ge). By the later, fuller set of those repeats, about one in nine distances between the minima, and one in seven Huang–Rhys factors, moved by 10% or more. Searching 26 crossings in all coordinates changed their barriers by about 20% of their mean, and lowered 5 by over 0.1 eV. In a small cell, VASP's HSE06 repeated 172 sums of the two relaxation energies to 0.3% of their mean in the wider gaps, and to 0.5% in the narrower. In one more it ended in another electronic state, and was 55% higher. A barrier that rests on an extended curve is rough. Searching 47 defects again, with three times the random moves, found a state that was over 0.1 eV lower at 5 of their 154 stable charges (3%), all in oxides.", "definitions": "Q is the mass-weighted distance along the straight line from the higher charge's minimum (x = 0) to the lower's (x = 1). A charge's relaxation energy is its energy at the other's structure above its own minimum. Its phonon energy is from the cell's curvature along Q about that minimum, and its Huang–Rhys factor counts the phonons in its relaxation. A barrier on the curves is the least classical energy at which the two states meet, with the carrier at its band's edge. Tunnelling or a crossing off the line can make a real activation energy far lower, and a repulsive centre's field adds to it. Marcus's is (released − λ)²/4λ, for the mean relaxation energy λ, where the two are within twofold. A capture is inverted if it releases more than the final charge's relaxation energy. Light's energies are vertical ones, between the level and that band's edge. They're given where they lie in the gap and both charges keep the carrier on the defect, and don't show that it glows. A width is at half height, for a Gaussian. It takes one vibration along the line for all those in the cell, and so is narrower than they would give wherever soft and stiff ones both take part. A cross-section is for direct capture by many phonons alone, into one final structure, and is the coefficient over √(3kT/m), with the density-of-states mass. It leaves out capture through excited or hydrogen-like states, other vibrations, Auger capture and light, so a real one can be far larger. The carrier is taken to be in its band, though many oxides trap holes by themselves. A host's atom between the sites, with an empty site beside it, has sometimes just swung aside by about 1 Å, with its bonds whole. A small v is a vacancy.", "notes_with_values_in_HSE06_unless_they_name_another_method": ["Some of these results are doubtful; see the notes after them."], "band_gap_eV": {"HSE06": 5.59, "DD-r²SCAN": 6.65, "HISS": 6.62, "r²SCAN": 4.91}, "level_above_valence_band_eV": {"HSE06": 4.6, "DD-r²SCAN": 5.21, "HISS": 5.13, "r²SCAN": 4.1}, "distance_between_the_minima_u½Å": {"HSE06": 1.44, "DD-r²SCAN": 1.45, "HISS": 1.49, "r²SCAN": 1.4}, "longest_move_of_an_atom_Å": {"HSE06": 0.15, "DD-r²SCAN": 0.15, "HISS": 0.15, "r²SCAN": 0.15}, "part_of_each_relaxation_energy_from_ions_beyond_the_cell_eV": 0.2, "states": [{"charge": -2, "net_spin_μB": 1, "structure_in_HSE06": "One N lies between the sites, with 1 C at 1.23 Å and 2 Al at 1.89 to 2.20 Å. One C lies on a 4-fold site of N, with 1 N at 1.23 Å and 2 Al at 1.98 to 2.00 Å. A 4-fold site of Al is empty, 1.52 Å from the N and 1.88 Å from the C. Those two atoms are 1.23 Å apart. Of the host's other atoms, these have drawn together: N–Al from 3.08 to 2.16 Å.", "relaxation_energy_eV": {"HSE06": 0.99, "DD-r²SCAN": 1.04, "HISS": 1.09, "r²SCAN": 0.92}, "phonon_energy_meV": {"HSE06": 55, "DD-r²SCAN": 57, "HISS": 57, "r²SCAN": 55}, "Huang_Rhys_factor": {"HSE06": 16.0, "DD-r²SCAN": 17.0, "HISS": 17.0, "r²SCAN": 15.0}}, {"charge": -3, "net_spin_μB": 0, "structure_in_HSE06": "One N lies between the sites, with 1 C at 1.29 Å and 2 Al at 1.83 to 1.94 Å. One C lies on a 4-fold site of N, with 1 N at 1.29 Å and 3 Al at 1.92 to 2.32 Å. A 4-fold site of Al is empty, 1.57 Å from the N and 1.90 Å from the C. Those two atoms are 1.29 Å apart. Of the host's other atoms, these have drawn together: N–Al from 3.08 to 2.06 Å.", "relaxation_energy_eV": {"HSE06": 1.06, "DD-r²SCAN": 1.11, "HISS": 1.16, "r²SCAN": 1.0}, "phonon_energy_meV": {"HSE06": 62, "DD-r²SCAN": 64, "HISS": 64, "r²SCAN": 62}, "Huang_Rhys_factor": {"HSE06": 15.0, "DD-r²SCAN": 16.0, "HISS": 17.0, "r²SCAN": 15.0}}], "electron_capture": {"reaction": "C_Al(-2) + e⁻ → C_Al(-3)", "centre": "repulsive", "energy_released_eV": {"HSE06": 1.0, "DD-r²SCAN": 1.43, "HISS": 1.49, "r²SCAN": 0.81}, "barrier_on_the_curves_eV": {"HSE06": 0.0, "DD-r²SCAN": 0.02, "HISS": 0.02, "r²SCAN": 0.01}, "Marcus's_barrier_eV": {"HSE06": 0.0, "DD-r²SCAN": 0.03, "HISS": 0.03, "r²SCAN": 0.01}, "emitted_light_eV": {"DD-r²SCAN": 0.32, "HISS": 0.32}, "absorbed_light_that_frees_the_carrier_eV": {"HSE06": 1.98, "DD-r²SCAN": 2.47, "HISS": 2.58, "r²SCAN": 1.72}, "direct_multiphonon_cross_section_at_300_K_cm²": {"HSE06": 1.1e-20, "DD-r²SCAN": 7.9e-21, "HISS": 8.3e-21, "r²SCAN": 8.3e-21}, "its_range_among_the_hybrids_in_decades": 0.1, "in_HSE06": {"coupling_eV_per_u½Å": 0.0067, "coupling_taken_at": "C_Al(-3)", "Sommerfeld_factor_at_300_K": 0.00012, "coefficient_at_300_K_cm³_per_s": 2.4e-13, "cross_section_cm²": {"150 K": 8.1e-22, "450 K": 3.6e-20}, "its_activation_energy_near_300_K_eV": 0.08}}, "hole_capture": {"reaction": "C_Al(-3) + h⁺ → C_Al(-2)", "centre": "attractive", "energy_released_eV": {"HSE06": 4.6, "DD-r²SCAN": 5.21, "HISS": 5.13, "r²SCAN": 4.1}, "barrier_rests_on_an_extended_curve_in": "HSE06, DD-r²SCAN, HISS and r²SCAN", "barrier_on_the_curves_eV": {"HSE06": "over 2.5", "DD-r²SCAN": "over 2.5", "HISS": "over 2.5", "r²SCAN": "over 2.5"}, "Marcus's_barrier_eV": {"HSE06": "over 2.5", "DD-r²SCAN": "over 2.5", "HISS": "over 2.5", "r²SCAN": "over 2.5"}, "emitted_light_eV": {"HSE06": 3.61, "DD-r²SCAN": 4.17, "HISS": 4.04, "r²SCAN": 3.18}, "its_width_at_0_K_eV": {"HSE06": 0.6, "DD-r²SCAN": 0.62, "HISS": 0.63, "r²SCAN": 0.58}, "absorbed_light_that_frees_the_carrier_eV": {"DD-r²SCAN": 6.32, "HISS": 6.3}, "doubts_on_the_cross_section": "In HSE06 the capture releases over three times its relaxation energy, where one vibration gives far too little, and other routes usually take over. An attractive centre often captures much faster through its hydrogen-like states.", "direct_multiphonon_cross_section_at_300_K_cm²": {"HSE06": "under 1e-24", "DD-r²SCAN": "under 1e-24", "HISS": "under 1e-24", "r²SCAN": "under 1e-24"}, "in_HSE06": {"coupling_eV_per_u½Å": 0.017, "coupling_taken_at": "C_Al(-2)", "Sommerfeld_factor_at_300_K": 47.0}}, "agreement_between_methods": {"the_level_lies": {"in the gap's upper half": "HSE06, DD-r²SCAN, HISS and r²SCAN"}, "the_lower_barrier_on_the_curves_is": {"the electron's": "HSE06, DD-r²SCAN, HISS and r²SCAN"}, "the_electron's_capture_is": {"not inverted": "HSE06 and r²SCAN", "inverted": "DD-r²SCAN and HISS"}, "the_hole's_capture_is": {"inverted": "HSE06, DD-r²SCAN, HISS and r²SCAN"}, "range_of_λ_among_the_hybrids_as_percent_of_its_mean": 10}, "atoms_in_HSE06": {"orbital_that_takes_the_carrier": "By Löwdin's projections at x = 0.5 and one k-point, which can make like atoms differ, it has 35% on N1 (mostly p), 29% on C1 (mostly p), 7% on Al3 (mostly p) and 6% on Al2 (mostly p), and 1% on the half of the atoms that is furthest from the defect.", "bonds_and_near_distances_that_change_most_Å_from_-2_to_-3": ["N1–Al4 2.196 → 1.942", "Al1–C1 2.443 → 2.323", "Al4–N5 1.990 → 2.093", "N4–Al5 2.157 → 2.061", "Al3–C1 2.002 → 1.924", "N1–C1 1.225 → 1.295"], "columns": "atom | place at x = 0, in Å from the defect's middle | move to x = 1, in Å | moments at x = 0 and 1, in μB | Bader charges likewise", "nearest_atoms": ["C1 | -0.72 -0.07 -0.58 | -0.05 -0.05 0.09 | 0.27 0.00 | -0.17 -0.69", "N1 | -0.16 -0.50 0.42 | 0.01 -0.04 0.14 | 0.36 0.00 | -1.60 -1.75", "Al1 | -0.59 -2.34 0.32 | 0.03 0.04 -0.02 | 0.03 0.00 | 2.48 2.48", "Al2 | -0.65 -0.28 -2.55 | 0.02 -0.05 0.13 | 0.07 0.00 | 2.46 2.44", "Al3 | -2.37 0.74 0.21 | 0.03 0.01 -0.02 | 0.08 0.00 | 2.45 2.44", "N2 | 0.85 2.55 -0.48 | 0.00 0.02 0.00 | 0.00 0.00 | -2.40 -2.41", "N3 | 2.61 -0.44 -0.49 | 0.02 0.00 -0.01 | 0.01 0.00 | -2.40 -2.41", "Al4 | -0.64 -0.35 2.56 | 0.03 0.01 -0.12 | 0.03 0.00 | 2.50 2.50", "N4 | 0.91 0.59 2.65 | 0.03 0.02 0.05 | 0.01 0.00 | -2.43 -2.44", "N5 | -0.76 -0.38 4.55 | 0.00 0.00 -0.02 | 0.00 0.00 | -2.48 -2.47", "Al5 | 0.88 0.57 4.81 | 0.00 0.00 -0.04 | 0.00 0.00 | 2.49 2.49"]}, "curves_in_HSE06": {"columns": "x | Q in u½Å | the cell's energy in eV above its own minimum, of C_Al(-2) | of C_Al(-3). Brackets mark a point that the curve leaves out, as one charge's electrons are changing their state there or before it, and a dash one that wasn't obtained.", "points": ["-1.86 | -2.67 | 2.599 | (5.423)", "-1.36 | -1.96 | 1.401 | (4.071)", "-0.89 | -1.28 | 0.600 | 2.785", "-0.43 | -0.62 | 0.138 | 1.668", "0.00 | 0.00 | 0.000 | 0.856", "0.25 | 0.36 | 0.048 | 0.495", "0.50 | 0.72 | 0.192 | 0.227", "0.75 | 1.08 | 0.436 | 0.058", "1.00 | 1.44 | 0.786 | 0.000", "1.39 | 2.00 | 1.558 | 0.156", "1.76 | 2.53 | 2.564 | 0.624", "2.11 | 3.03 | (3.804) | 1.430", "2.45 | 3.53 | (5.195) | 2.639"]}, "host_crystal": {"primitive_cell_Å": ["3.1071 0.0000 0.0000", "-1.5536 2.6908 0.0000", "0.0000 0.0000 4.9789"], "supercell_matrix": [[-4, 0, 0], [1, -2, 2], [2, 5, 0]], "nearest_image_Å": 12.4, "means_over_directions_in_r²SCAN": {"optical_permittivity": 4.24, "static_permittivity": 8.23, "mean_longitudinal_optical_phonon_meV": 113}, "masses_of_one_band_and_valley_in_HSE06": {"electron": {"density_of_states": 0.3, "harmonic_mean": 0.3}, "hole": {"density_of_states": 1.6, "harmonic_mean": 0.64}}}, "notes_on_the_results": {"notes_with_values_in_HSE06_unless_they_name_another_method": ["This C_Al(-2) lies 0.21 eV above the lowest that was found at that charge, and so is metastable. The level between the two charges' lowest states is at 4.81 eV from the valence band's edge.", "C_Al(-2) is never the lowest charge (a negative U), by at least 0.18 eV: -1 and -3 are equal at 4.99 eV from the valence band's edge."]}, "run_times": ["HSE06 relaxation and search for lower electronic states in our DFT code, 4 runs (160 atoms): 17 to 21 s each on one H100.", "HSE06 in our DFT code: both charges' relaxations, the points of both curves, and the searches for lower electronic states (160 atoms): 121 s on one H100.", "HSE06 relaxation of the perfect supercell, and band edges in the primitive cell, in our DFT code (160 atoms): 16 s on one H200.", "HSE06 electron–phonon couplings with the band edges in our DFT code (160 atoms): 99 s on one H100.", "DD-r²SCAN in our DFT code: both charges' relaxations, the points of both curves, and the searches for lower electronic states (160 atoms): 162 s on one H100.", "DD-r²SCAN relaxation of the perfect supercell, and band edges in the primitive cell, in our DFT code (160 atoms): 17 s on one H200.", "HISS in our DFT code: both charges' relaxations, the points of both curves, and the searches for lower electronic states (160 atoms): 178 s on one H100.", "HISS relaxation of the perfect supercell, and band edges in the primitive cell, in our DFT code (160 atoms): 34 s on one H200.", "r²SCAN in our DFT code: both charges' relaxations, the points of both curves, and the searches for lower electronic states (160 atoms): 547 s on 32 vCPUs (AMD EPYC 9755).", "r²SCAN relaxation of the perfect supercell, and band edges in the primitive cell, in our DFT code (160 atoms): 12 s on one H200."]}